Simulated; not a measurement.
{"formula": "ScCo3B", "space_group": "Pm-3m", "property": "magnetic ground state among collinear orders", "method": {"name": "r²SCAN", "program": "dft", "known_error": "On metals of V to Ni other than oxides and halides in our tests, it told rightly whether a magnet has a net moment or is an antiferromagnet in 82 of 96, made strong magnets' net moments 14% too large on average, and gave moments to 13 of 22 that have no magnetic order. Its competing phases and elements may have used any of our builds. Put on one zero, their energies agreed within 0.13 meV per atom in nine of ten, but about one magnetic run in fifty ended in another state."}, "notes": ["The moments are spins alone, and a site's is that within a sphere whose radius is about 0.4 of its atom's shortest bond.", "The polarisation is averaged over about 0.1 eV.", "Moments that are too large can reverse the polarisation's sign, as they do in iron.", "r²SCAN puts the magnetic metals Cr, Fe and Co too low in energy beside many of their compounds, so one that has been made can seem unstable, most of all where that element is among its competing phases.", "In our tests r²SCAN made most magnetic metals' net moments too large, a few by over half. A weak moment can be several times too large, and even a large one may not be real."], "caution": "Some of these results are doubtful; see the notes after them.", "values": {"magnetic_order": "ferrimagnetic", "kind_of_order_is_decided_in_this_method": false, "net_moment_μB_per_formula_unit": 0.33, "magnetisation_T": 0.067, "site_moments_μB": {"Sc": -0.05, "Co": [0.98, 0.58, -1.06], "B": [0.02, -0.06]}, "spin_polarisation_at_fermi_level_percent": 2, "list_of_orders": [{"order": "parallel spins (0.5 μB on Co)", "energy_meV_per_magnetic_atom": 0}, {"order": "spins opposed in none of the Co–Co pairs at 2.71 Å, 1/3 at 3.83 Å and all at 4.69 Å (1.0 μB on only 2/3 of the Co)", "energy_meV_per_magnetic_atom": 4.9}, {"order": "spins opposed in half of the Co–Co pairs at 2.71 Å, all at 3.83 Å and half at 4.69 Å", "energy_meV_per_magnetic_atom": 25}, {"order": "spins opposed in half of the Co–Co pairs at 2.71 Å, 2/3 at 3.83 Å and half at 4.69 Å", "energy_meV_per_magnetic_atom": 29}]}, "structure": {"cell": {"a": 3.849}, "sites": [["Sc", "1a", 0, 0, 0], ["Co", "3c", 0, 0.5, 0.5], ["B", "1b", 0.5, 0.5, 0.5]], "relaxed_in": "r²SCAN", "starting_structure": "a calculated one from the Alexandria database"}, "ground_state": {"method": "r²SCAN", "program": "dft", "energy_above_hull_meV_per_atom": 97}, "notes_on_the_results": {"notes": ["By their coarse meshes of k-points, the list's energies can be several meV off.", "The magnetic order is undecided, since the lowest states are too close to rank with confidence. One of them has a net moment of 1.1 μB per formula unit, and the values are for another. Spins are opposed in 1/3 of the Co–Co pairs at 2.72 Å and in 2/9 at 3.85 Å.", "This is the lowest state found from eight collinear starts. The list's distances and energies, per Co, are from rougher runs with fewer k-points, on the structure relaxed from parallel spins. The order that ends lowest has 1/3 at 2.71 Å, 2/9 at 3.83 Å and 2/3 at 4.69 Å opposed. With the two compared states relaxed and with the full k-points, this state lies 1.1 meV per Co below parallel spins. The list leaves out further states, from +47 up.", "In its magnetic order, a distortion strains the crystal by up to 0.8%, which is averaged out in the structure that is given."]}}